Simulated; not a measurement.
{"formula": "TiNi5Pt6", "space_group": "Cmmm", "property": "magnetocrystalline anisotropy and orbital moments", "method": {"name": "r²SCAN with spin–orbit coupling, in the projected form, by second variation, summed by tetrahedra", "program": "dft", "known_error": "On 20 ferromagnetic metals in our tests, given their measured structures and orders, it had the measured easy direction for 16 and the anisotropy constant within a factor of two for 10, but another order can reverse its sign. r²SCAN has no unique form for spins that can tilt. On 60 random magnets with small cells, in the DFT code but with smearing, older PAW data and coarser k-meshes, the spin–orbit part in its multicollinear form, which we trust less, differed from the projected form's by a median of 21%, and had the other sign for 6. In the projected form, second variation came within 10% of self-consistent runs for 56 of the 58 of those that had both."}, "notes": ["The anisotropy field is 2K/M, the magnetic hardness is √(K/μ₀M²), and the bound on the energy product is for a coercivity as large as that field.", "With so heavy an element, second variation can be a third off a self-consistent result.", "The anisotropy is for 0 K, and includes the dipolar energy. We haven't tested the orbital moments against measurements.", "An element's sites are numbered as they come in the structure.", "The remaining notes are on the crystal's structure and ground state.", "r²SCAN can give a metal moments that are too large, or that the real one lacks, and can choose the wrong order."], "structure": {"cell": {"a": 3.84, "b": 11.496, "c": 7.285}, "sites": [["Ti", "2a", 0, 0, 0], ["Ni", "2d", 0, 0, 0.5], ["Ni", "4i", 0, 0.3321, 0], ["Ni", "4j", 0, 0.3397, 0.5], ["Pt", "4l", 0, 0.5, 0.2469], ["Pt", "8n", 0, 0.1679, 0.2526]], "relaxed_in": "r²SCAN", "starting_structure": "a calculated one from the Alexandria database"}, "values": {"anisotropy_constant_MJ_per_m3": 2.69, "anisotropy_energy_meV_per_magnetic_atom": 0.54, "easy_axis": "a", "hard_axis": "b", "direction_is_clear_of_the_k_point_error": true, "anisotropy_field_T": 18, "magnetic_hardness_parameter": 4.9, "bound_on_the_energy_product_kJ_per_m3": 28, "spin_magnetisation_T": 0.38, "orbital_moments_μB": {"spins along a": {"Ti": -0.013, "Ni1": 0.024, "Ni2": 0.001, "Ni3": 0.03, "Pt1": 0.071, "Pt2": 0.062}, "spins along c": {"Ti": -0.018, "Ni1": 0.069, "Ni2": 0.013, "Ni3": 0.061, "Pt1": 0.053, "Pt2": 0.055}}}, "ground_state": {"method": "r²SCAN", "program": "dft", "energy_above_hull_meV_per_atom": 9, "magnetic_order": "ferromagnetic"}, "notes_on_the_results": {"notes": ["Spin–orbit coupling is added to the collinear state by second variation. In r²SCAN the spin moments within atomic spheres are Ti −0.19, Ni1 0.94, Ni2 0.78, Ni3 0.95, Pt1 0.21, Pt2 0.24 μB.", "The easiest direction is a. Spins along c cost 0.54 meV per magnetic atom more, and along b, the hardest, 0.58. The barrier between the first two is K = 2.69 MJ/m³, to within about 0.20 from the k-points and how they are summed.", "In meV per magnetic atom, the energy along c less that along a is made of +0.46 from spin–orbit coupling in second variation with smearing, +0.08 from removing the smearing and +0.00 from the dipolar fields between the atoms (without a sample's shape). Half the change in each element's spin–orbit energy is Ti +0.00, Ni −0.46, Pt +0.96. That splits what two elements cause together equally between them, and would add up to the first part if second order were exact.", "Orbital moments are means over a site's atoms, projected on orthogonalised (Löwdin) atomic orbitals, in second variation, and positive where parallel to the atom's spin.", "The dipolar part is summed over the spin density of the run without spin–orbit coupling. It leaves out each atom's field on itself, taking an atom to be all the points that lie nearest to it.", "In its projected form, r²SCAN sees the spin density only along the direction that is being tested, so a tilt of the spins away from that direction has no exchange field.", "By the DFT code's own check, the state without spin–orbit coupling may be unstable. No lower one was sought, and it could have another anisotropy.", "The finest k-mesh has 8,100 points. The directions' energies are summed on it by tetrahedra, which have no smearing but converge more slowly with the k-mesh. The density, the spin and orbital moments and the elements' shares have a Gaussian smearing of 0.1 eV. The PAW data and the cutoff, of 627 eV, are the defaults of the DFT code."]}, "run_times": {"this_property": ["r²SCAN single point (12 atoms, 300 k-points, spin-polarised): 31 s on 8 vCPUs (Intel Xeon).", "NumPy and SciPy, dipolar sum over the spin density: 5 s on 8 vCPUs (Intel Xeon).", "r²SCAN single point with force-theorem magnetic anisotropy, continued from the converged state, 2 runs (12 atoms, 300 k-points, spin-polarised): 6.7 min (2,400-point k-mesh for the non-self-consistent bands) and 12 min (8,100-point k-mesh for the non-self-consistent bands) on 8 vCPUs (Intel Xeon).", "Together these used 2.6 vCPU-hours."]}}